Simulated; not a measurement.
{"series": "Core levels after adsorption of the methylaluminium chlorides on bare Ir(111)", "what_changes": "the number of Cl", "about": "These values are gathered from the members' own records, and the series may have further members that aren't given here. A pair of members is compared in the methods that have both. The methods disagree on it if two put it in opposite orders, each by more than any stated margin, and it's otherwise too close to tell if one is within that margin. Signs are counted likewise. A percentage is null where the mean size is within the margin. Agreement between methods doesn't show that they're right.", "quantities": [{"quantity": "Al 2p3/2 binding energy from the Fermi level, in eV", "methods_and_checks": ["Plane-wave PAW DFT in VASP 6.6.1, as the difference of total energies with and without a core hole, corrected on a surface for the hole's periodic images. Each functional takes the same structure, which r²SCAN+rVV10 in our DFT code relaxed, mostly from a learned potential's proposal. Each element's binding energies are tied to one measured line, so the functionals' agreement on their size shows little, and it's their changes between members that test them. The runs have a frozen core, and on our test molecules r²SCAN's 2p shifts of Al, Si, P and S were on average 6 to 7% larger than all-electron PySCF's, by up to 0.6 eV, and some metals' were off by as large a share or more. A small shift whose initial- and final-state parts nearly cancel can be off by a larger one. A member with unlike atoms of an element gives the sort that its note names. Unless the quantity names an element, that atom can be of another element from one member to the next, as the one that binds comes first. Outside metals each face has its own zero, its vacuum level, so a change of binding energy between faces includes that of their potentials, and spectra wouldn't show it as it stands. Members can differ in their site and coverage, and their own records have the known errors."], "members": [{"member": "AlMe2Cl", "note": "2p3/2 of Al in AlMe2Cl, bonded to 2 C and Cl, and to 3 Ir of the surface; its own record has a doubt; its sort is unchecked against measurements", "r²SCAN": 72.93, "RPBE": 72.94, "PBEsol": 72.87}, {"member": "AlMeCl2", "note": "2p3/2 of Al in AlMeCl2, bonded to 2 Cl and C, and to 3 Ir of the surface; its sort is unchecked against measurements", "r²SCAN": 73.54, "RPBE": 73.5, "PBEsol": 73.41}, {"member": "AlCl3", "note": "2p3/2 of Al in AlCl3, bonded to 3 Cl, and to Ir of the surface; its sort is unchecked against measurements", "r²SCAN": 73.53, "RPBE": 73.49, "PBEsol": 73.4}], "agreement": {"margin": 0.1, "all methods": {"on_each_member's_sign": {"agree": 3, "disagree": 0}, "on_each_pair's_order": {"agree": 2, "disagree": 0, "too_close_to_tell": 1}}, "RPBE against r²SCAN": {"on_each_member's_sign": {"agree": 3, "disagree": 0}, "on_each_pair's_order": {"agree": 2, "disagree": 0, "too_close_to_tell": 1}, "mean_difference": -0.0233, "mean_absolute_difference_as_percent_of_the_mean_size": 0.0, "mean_absolute_difference_in_changes_between_members_as_percent_of_their_mean_size": 8.2}, "PBEsol against r²SCAN": {"on_each_member's_sign": {"agree": 3, "disagree": 0}, "on_each_pair's_order": {"agree": 2, "disagree": 0, "too_close_to_tell": 1}, "mean_difference": -0.107, "mean_absolute_difference_as_percent_of_the_mean_size": 0.1, "mean_absolute_difference_in_changes_between_members_as_percent_of_their_mean_size": 11.5}}}, {"quantity": "shift of the named atom's line from the free molecule's, in eV", "methods_and_checks": ["Plane-wave PAW DFT in VASP 6.6.1, as the difference of total energies with and without a core hole, corrected on a surface for the hole's periodic images. Each functional takes the same structure, which r²SCAN+rVV10 in our DFT code relaxed, mostly from a learned potential's proposal. Each element's binding energies are tied to one measured line, so the functionals' agreement on their size shows little, and it's their changes between members that test them. The runs have a frozen core, and on our test molecules r²SCAN's 2p shifts of Al, Si, P and S were on average 6 to 7% larger than all-electron PySCF's, by up to 0.6 eV, and some metals' were off by as large a share or more. A small shift whose initial- and final-state parts nearly cancel can be off by a larger one. A member with unlike atoms of an element gives the sort that its note names. Unless the quantity names an element, that atom can be of another element from one member to the next, as the one that binds comes first. Outside metals each face has its own zero, its vacuum level, so a change of binding energy between faces includes that of their potentials, and spectra wouldn't show it as it stands. Members can differ in their site and coverage, and their own records have the known errors."], "members": [{"member": "AlMe2Cl", "note": "2p3/2 of Al in AlMe2Cl, bonded to 2 C and Cl, and to 3 Ir of the surface; counted from free AlMe2Cl's Al bonded to 2 C and Cl; its own record has a doubt; its sort is unchecked against measurements", "r²SCAN": -1.97, "RPBE": -2.04, "PBEsol": -1.86}, {"member": "AlMeCl2", "note": "2p3/2 of Al in AlMeCl2, bonded to 2 Cl and C, and to 3 Ir of the surface; counted from free AlMeCl2's Al bonded to C and 2 Cl; its sort is unchecked against measurements", "r²SCAN": -2.44, "RPBE": -2.51, "PBEsol": -2.33}, {"member": "AlCl3", "note": "2p3/2 of Al in AlCl3, bonded to 3 Cl, and to Ir of the surface; counted from free AlCl3's Al bonded to 3 Cl; its sort is unchecked against measurements", "r²SCAN": -3.55, "RPBE": -3.55, "PBEsol": -3.36}], "agreement": {"margin": 0.1, "all methods": {"on_each_member's_sign": {"agree": 3, "disagree": 0}, "on_each_pair's_order": {"agree": 3, "disagree": 0}}, "RPBE against r²SCAN": {"on_each_member's_sign": {"agree": 3, "disagree": 0}, "on_each_pair's_order": {"agree": 3, "disagree": 0}, "mean_difference": -0.0467, "mean_absolute_difference_as_percent_of_the_mean_size": 1.8, "mean_absolute_difference_in_changes_between_members_as_percent_of_their_mean_size": 4.4}, "PBEsol against r²SCAN": {"on_each_member's_sign": {"agree": 3, "disagree": 0}, "on_each_pair's_order": {"agree": 3, "disagree": 0}, "mean_difference": 0.137, "mean_absolute_difference_as_percent_of_the_mean_size": 5.2, "mean_absolute_difference_in_changes_between_members_as_percent_of_their_mean_size": 5.1}}}, {"quantity": "Cl 2p3/2 binding energy from the Fermi level, in eV", "methods_and_checks": ["Plane-wave PAW DFT in VASP 6.6.1, as the difference of total energies with and without a core hole, corrected on a surface for the hole's periodic images. Each functional takes the same structure, which r²SCAN+rVV10 in our DFT code relaxed, mostly from a learned potential's proposal. Each element's binding energies are tied to one measured line, so the functionals' agreement on their size shows little, and it's their changes between members that test them. The runs have a frozen core, and on our test molecules r²SCAN's 2p shifts of Al, Si, P and S were on average 6 to 7% larger than all-electron PySCF's, by up to 0.6 eV, and some metals' were off by as large a share or more. A small shift whose initial- and final-state parts nearly cancel can be off by a larger one. A member with unlike atoms of an element gives the sort that its note names. Unless the quantity names an element, that atom can be of another element from one member to the next, as the one that binds comes first. Outside metals each face has its own zero, its vacuum level, so a change of binding energy between faces includes that of their potentials, and spectra wouldn't show it as it stands. Members can differ in their site and coverage, and their own records have the known errors."], "members": [{"member": "AlMe2Cl", "note": "2p3/2 of Cl in AlMe2Cl, bonded to Al, and to Ir of the surface; its own record has a doubt; its sort is unchecked against measurements", "r²SCAN": 198.47, "RPBE": 198.52, "PBEsol": 198.53}, {"member": "AlMeCl2", "note": "2p3/2 of Cl in AlMeCl2, bonded to Al, and to Ir of the surface; its sort is unchecked against measurements", "r²SCAN": 198.51, "RPBE": 198.56, "PBEsol": 198.57}, {"member": "AlCl3", "note": "2p3/2 of Cl in AlCl3, bonded to Al, and to Ir of the surface; its sort is unchecked against measurements", "r²SCAN": 198.44, "RPBE": 198.49, "PBEsol": 198.5}], "agreement": {"margin": 0.1, "all methods": {"on_each_member's_sign": {"agree": 3, "disagree": 0}, "on_each_pair's_order": {"agree": 0, "disagree": 0, "too_close_to_tell": 3}}, "RPBE against r²SCAN": {"on_each_member's_sign": {"agree": 3, "disagree": 0}, "on_each_pair's_order": {"agree": 0, "disagree": 0, "too_close_to_tell": 3}, "mean_difference": 0.05, "mean_absolute_difference_as_percent_of_the_mean_size": 0.0, "mean_absolute_difference_in_changes_between_members_as_percent_of_their_mean_size": null}, "PBEsol against r²SCAN": {"on_each_member's_sign": {"agree": 3, "disagree": 0}, "on_each_pair's_order": {"agree": 0, "disagree": 0, "too_close_to_tell": 3}, "mean_difference": 0.06, "mean_absolute_difference_as_percent_of_the_mean_size": 0.0, "mean_absolute_difference_in_changes_between_members_as_percent_of_their_mean_size": null}}}, {"quantity": "C 1s binding energy from the Fermi level, in eV", "methods_and_checks": ["Plane-wave PAW DFT in VASP 6.6.1, as the difference of total energies with and without a core hole, corrected on a surface for the hole's periodic images. Each functional takes the same structure, which r²SCAN+rVV10 in our DFT code relaxed, mostly from a learned potential's proposal. Each element's binding energies are tied to one measured line, so the functionals' agreement on their size shows little, and it's their changes between members that test them. The runs have a frozen core, and on our test molecules r²SCAN's 2p shifts of Al, Si, P and S were on average 6 to 7% larger than all-electron PySCF's, by up to 0.6 eV, and some metals' were off by as large a share or more. A small shift whose initial- and final-state parts nearly cancel can be off by a larger one. A member with unlike atoms of an element gives the sort that its note names. Unless the quantity names an element, that atom can be of another element from one member to the next, as the one that binds comes first. Outside metals each face has its own zero, its vacuum level, so a change of binding energy between faces includes that of their potentials, and spectra wouldn't show it as it stands. Members can differ in their site and coverage, and their own records have the known errors."], "members": [{"member": "AlMe2Cl", "note": "1s of C in AlMe2Cl, bonded to 3 H and Al, and to Ir of the surface; its own record has a doubt; its sort is unchecked against measurements", "r²SCAN": 283.56, "RPBE": 283.64, "PBEsol": 283.65}, {"member": "AlMeCl2", "note": "1s of C in AlMeCl2, bonded to 3 H and Al, and to Ir of the surface; its sort is unchecked against measurements", "r²SCAN": 283.56, "RPBE": 283.63, "PBEsol": 283.65}], "agreement": {"margin": 0.1, "all methods": {"on_each_member's_sign": {"agree": 2, "disagree": 0}, "on_each_pair's_order": {"agree": 0, "disagree": 0, "too_close_to_tell": 1}}, "RPBE against r²SCAN": {"on_each_member's_sign": {"agree": 2, "disagree": 0}, "on_each_pair's_order": {"agree": 0, "disagree": 0, "too_close_to_tell": 1}, "mean_difference": 0.075, "mean_absolute_difference_as_percent_of_the_mean_size": 0.0, "mean_absolute_difference_in_changes_between_members_as_percent_of_their_mean_size": null}, "PBEsol against r²SCAN": {"on_each_member's_sign": {"agree": 2, "disagree": 0}, "on_each_pair's_order": {"agree": 0, "disagree": 0, "too_close_to_tell": 1}, "mean_difference": 0.09, "mean_absolute_difference_as_percent_of_the_mean_size": 0.0, "mean_absolute_difference_in_changes_between_members_as_percent_of_their_mean_size": null}}}, {"quantity": "shift from the substrate's own line, of a surface atom that the species has changed, in eV", "methods_and_checks": ["Plane-wave PAW DFT in VASP 6.6.1, as the difference of total energies with and without a core hole, corrected on a surface for the hole's periodic images. Each functional takes the same structure, which r²SCAN+rVV10 in our DFT code relaxed, mostly from a learned potential's proposal. Each element's binding energies are tied to one measured line, so the functionals' agreement on their size shows little, and it's their changes between members that test them. The runs have a frozen core, and on our test molecules r²SCAN's 2p shifts of Al, Si, P and S were on average 6 to 7% larger than all-electron PySCF's, by up to 0.6 eV, and some metals' were off by as large a share or more. A small shift whose initial- and final-state parts nearly cancel can be off by a larger one. A member with unlike atoms of an element gives the sort that its note names. Unless the quantity names an element, that atom can be of another element from one member to the next, as the one that binds comes first. Outside metals each face has its own zero, its vacuum level, so a change of binding energy between faces includes that of their potentials, and spectra wouldn't show it as it stands. Members can differ in their site and coverage, and their own records have the known errors."], "members": [{"member": "AlMe2Cl", "note": "4f7/2 of surface Ir bonded to 9 Ir, and to C and Al of the species; its own record has a doubt; its sort is unchecked against measurements", "r²SCAN": -0.26, "RPBE": -0.27, "PBEsol": -0.28}, {"member": "AlMeCl2", "note": "4f7/2 of surface Ir bonded to 9 Ir, and to C and Al of the species; its sort is unchecked against measurements", "r²SCAN": -0.25, "RPBE": -0.26, "PBEsol": -0.27}, {"member": "AlCl3", "note": "4f7/2 of surface Ir bonded to 9 Ir, and to Al of the species; its sort is unchecked against measurements", "r²SCAN": -0.48, "RPBE": -0.47, "PBEsol": -0.48}], "agreement": {"margin": 0.1, "all methods": {"on_each_member's_sign": {"agree": 3, "disagree": 0}, "on_each_pair's_order": {"agree": 2, "disagree": 0, "too_close_to_tell": 1}}, "RPBE against r²SCAN": {"on_each_member's_sign": {"agree": 3, "disagree": 0}, "on_each_pair's_order": {"agree": 2, "disagree": 0, "too_close_to_tell": 1}, "mean_difference": -0.00333, "mean_absolute_difference_as_percent_of_the_mean_size": 3.0, "mean_absolute_difference_in_changes_between_members_as_percent_of_their_mean_size": 8.7}, "PBEsol against r²SCAN": {"on_each_member's_sign": {"agree": 3, "disagree": 0}, "on_each_pair's_order": {"agree": 2, "disagree": 0, "too_close_to_tell": 1}, "mean_difference": -0.0133, "mean_absolute_difference_as_percent_of_the_mean_size": 4.0, "mean_absolute_difference_in_changes_between_members_as_percent_of_their_mean_size": 8.7}}}]}